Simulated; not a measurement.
{"formula": "HgCl2", "space_group": "Pnma", "property": "relaxed structure and ground state", "method": {"name": "r²SCANh", "program": "dft", "in_general": "The crystal is relaxed with density functional theory in a plane-wave PAW code, using r²SCANh, a hybrid of r²SCAN with a tenth of exact exchange, with spin. DFT starts from a learned potential's guess (PET-MAD or PET-OMat) where that lies near the starting structure, and from the starting structure too where the guess goes far. A few collinear magnetic orders are tried wherever a moment survives, and the relaxation keeps the starting symmetry unless such an order lowers it. All this is at 0 K, for perfectly ordered crystals, without zero-point energy, spin–orbit coupling, a Hubbard U or long-range dispersion forces. Here r²SCAN relaxes each crystal first and searches its magnetic orders. r²SCANh then relaxes it again on a coarser k-mesh, and its energy is corrected to the usual mesh by the change that r²SCAN shows between the two. That leaves an error of about 2 meV per atom in an insulator, and up to 20 in a metal. Where both functionals give a crystal no moments and a gap of over 0.15 eV, and r²SCAN shows that the coarser mesh displaces its structure, that is corrected in the same way."}, "values": {"volume_Å3_per_atom": 28.29, "density_g_per_cm3": 5.31, "formation_energy_eV_per_atom": -0.811, "band_gap_eV": 4.06, "least_direct_gap_eV": 4.06, "magnetic_order": "none"}, "structure": {"cell": {"a": 12.919, "b": 5.997, "c": 4.382}, "sites": [["Hg", "4c", 0.1271, 0.25, 0.057], ["Cl", "4c", 0.2655, 0.25, 0.3861], ["Cl", "4c", 0.4907, 0.25, 0.7787]], "relaxed_in": "r²SCANh", "starting_structure": "a measured one from the Crystallography Open Database", "before_relaxation": {"space_group": "Pnma", "cell": {"a": 12.735, "b": 5.963, "c": 4.325}, "sites": [["Hg", "4c", 0.126, 0.25, 0.05], ["Cl", "4c", 0.255, 0.25, 0.406], ["Cl", "4c", 0.496, 0.25, 0.806]]}}, "measured": ["Measured at an unlisted temperature: a = 12.735 Å, b = 5.963 Å and c = 4.325 Å (Wyckoff, Crystal Structures, volume 1, 1963; COD 9009212). The relaxed volume is 3.4% larger. In the measured cell, the relaxed fractional coordinates put every atom within 0.16 Å of its measured place."], "notes_on_the_results": {"notes": ["Relaxed HgCl₂: space group Pnma, 12 atoms in the primitive cell, 28.29 Å³ per atom, 5.31 g/cm³", "Neighbours: Hg has 2 Cl at 2.30 Å (179° apart) [4 more Cl at 3.39 to 3.44 Å]. Cl1 has 1 Hg at 2.30 Å. Cl2 has 1 Hg at 2.30 Å.", "The strongest bonds, judged by their lengths, form separate HgCl₂ groups, and the shortest contact between those is Cl–Cl at 3.38 Å.", "DFT ends in this structure both from the starting structure and from a learned potential's guess. Those two relaxations were in r²SCAN, from whose result r²SCANh went on.", "Formation energy: −0.811 eV per atom, from bcc Hg (space group Im-3m; r²SCANh puts this form 12 meV per atom lower than α-Hg) and Cl₂ molecules.", "Magnetism: no moments.", "r²SCAN had relaxed the crystal to 28.16 Å³ per atom.", "Band gap (r²SCANh): 4.06 eV, direct, at Γ. On this structure r²SCAN's gap is 3.30 eV, and direct."]}, "run_times": {"this_calculation": ["r²SCAN single point, 4 runs (12 atoms): from 6 s (12 k-points) to 34 s (24 k-points, spin-polarised) on 4 vCPUs, summing to 88 s.", "r²SCAN relaxation, 3 runs (12 atoms, 24 k-points): from 22 s (6 steps) to 2.0 min (13 steps) on 4 vCPUs, summing to 3.0 min.", "r²SCAN relaxation (12 atoms, 120 k-points, 2 steps): 7 s on 16 vCPUs (AMD EPYC).", "r²SCANh relaxation (12 atoms, 12 k-points, 7 steps): 1.8 min on 16 vCPUs (AMD EPYC).", "r²SCAN single point with band energies (12 atoms, 30 k-points, bands at 72 k-points): 5 s on 16 vCPUs (AMD EPYC).", "r²SCAN single point with band energies (12 atoms, 30 k-points, bands at 4 k-points): 11 s on 4 vCPUs (Intel Xeon).", "r²SCANh single point with band energies (12 atoms, 18 k-points, bands at 2 k-points): 45 s on 16 vCPUs (AMD EPYC).", "Together these used 62 vCPU-minutes."]}}